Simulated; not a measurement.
{"series": "the reactions of one O vacancy (at O64, a vacancy of O) in a stack of amorphous La₂O₃ on amorphous SiO₂, by the reagent", "what_changes": "the reagent", "about": "These values are gathered from the members' own records, and the series may have further members that aren't given here. A pair of members is compared in the methods that have both. The methods disagree on it if two put it in opposite orders, each by more than any stated margin, and it's otherwise too close to tell if one is within that margin. Signs are counted likewise. A percentage is null where the mean size is within the margin. Agreement between methods doesn't show that they're right.", "quantities": [{"quantity": "the barrier from the start, in eV", "methods_and_checks": [{"for": ["H that leaves", "a proton that strips its H"], "about": "Plane-wave PAW DFT, with waves that fade out about a cutoff of 510 eV and end at 561, the one k-point (¼, ¼, ¼) and 0.01 eV of Gaussian smearing. A learned potential proposed each route, and r²SCAN and HSE06 each relaxed its ends and its elastic band, unless a member's note says otherwise. The other hybrids are single points on HSE06's path, and the other functionals on r²SCAN's. Each member has its own lowest route, so the partner atoms can differ, as well as what the series changes. A route has a start and an end. Each is this route's own local minimum, with the reactants or the products side by side, and their lowest form can lie well under it. Against 10 measured activation energies of H₂'s reaction with dangling bonds and of the H's loss, with zero-point terms, HSE06 was 0.35 eV off on average (16% of their size). That missed our marks, but beat predicting no change between like cases. The others' mean misses were: HISS 0.36 eV (17%), r²SCAN 0.39 eV (18%). At the Si and Ge of a channel, its barriers counted from H₂ in the gas were on average 0.33 eV too low (21%), and its energies to free an H atom 0.48 eV too high (18%). Some of the measured barriers count from H₂ dissolved in the oxide, which could move that first error by 0.1 eV (6%) either way. Those are all in Si, SiGe, SiC or SiO₂, and no other material's, passivant's or step's energy was checked."}, {"for": ["H₂"], "about": "Plane-wave PAW DFT, with waves that fade out about a cutoff of 510 eV and end at 561, the one k-point (¼, ¼, ¼) and 0.01 eV of Gaussian smearing. A learned potential proposed each route, and r²SCAN and HSE06 each relaxed its ends and its elastic band, unless a member's note says otherwise. The other hybrids are single points on HSE06's path, and the other functionals on r²SCAN's. Each member has its own lowest route, so the partner atoms can differ, as well as what the series changes. A route has a start and an end. Each is this route's own local minimum, with the reactants or the products side by side, and their lowest form can lie well under it. A site alone was relaxed once from the clean stack's structure, with no search for lower forms. Against 10 measured activation energies of H₂'s reaction with dangling bonds and of the H's loss, with zero-point terms, HSE06 was 0.35 eV off on average (16% of their size). That missed our marks, but beat predicting no change between like cases. The others' mean misses were: HISS 0.36 eV (17%), r²SCAN 0.39 eV (18%). At the Si and Ge of a channel, its barriers counted from H₂ in the gas were on average 0.33 eV too low (21%), and its energies to free an H atom 0.48 eV too high (18%). Some of the measured barriers count from H₂ dissolved in the oxide, which could move that first error by 0.1 eV (6%) either way. Those are all in Si, SiGe, SiC or SiO₂, and no other material's, passivant's or step's energy was checked."}], "members": [{"member": "H that leaves", "note": "The step is H in the O vacancy → the vacancy + H on a nearby anion, in a cell of charge +1. In HSE06 an atom over 5 Å away moves by over 0.4 Å between the ends, so the energies may include a change in the stack itself. The two paths differ in whether La8–O195 and La16–O87 change, so some of the functionals' spread may come from that.", "HSE06": 1.26, "HISS": 1.43, "r²SCAN": 1.25}, {"member": "H₂", "note": "The step is the O vacancy + H₂ → 2 H on its cations. The two paths differ in whether La24–O62, La8–O195, La16–O87, La1–H197 and La8–O81 change, so some of the functionals' spread may come from that.", "HSE06": 0.18, "HISS": 0.26, "r²SCAN": 0.13, "r²SCAN+rVV10": 0.14, "RPBE": 0.13}, {"member": "a proton that strips its H", "note": "The step is H in the O vacancy + H on a nearby anion → the vacancy + H₂, in a cell of charge +2. In HSE06 and r²SCAN the end lies under 0.03 eV below the top, and so is hardly a minimum. In HSE06 the path from the end has to climb at least 2.32 eV out of a well past the top, which is more than its barrier. So no rate is given that way. In HSE06 the path passes a well of at least 2.32 eV, so it is more than one step, and only one of its tops was climbed. In r²SCAN the path from the end has to climb at least 1.33 eV out of a well past the top, which is more than its barrier. So no rate is given that way. In r²SCAN the path passes a well of at least 1.33 eV, so it is more than one step, and only one of its tops was climbed. The two paths differ in whether La1–H196, La31–O89 and La8–O81 change, so some of the functionals' spread may come from that.", "HSE06": 3.78, "HISS": 3.93, "r²SCAN": 3.59}], "agreement": {"margin": 0.05, "all methods": {"on_each_member's_sign": {"agree": 3, "disagree": 0}, "on_each_pair's_order": {"agree": 3, "disagree": 0}}, "HISS against HSE06": {"on_each_member's_sign": {"agree": 3, "disagree": 0}, "on_each_pair's_order": {"agree": 3, "disagree": 0}, "mean_difference": 0.133, "mean_absolute_difference_as_percent_of_the_mean_size": 7.7, "mean_absolute_difference_in_changes_between_members_as_percent_of_their_mean_size": 2.5}, "r²SCAN against HSE06": {"on_each_member's_sign": {"agree": 3, "disagree": 0}, "on_each_pair's_order": {"agree": 3, "disagree": 0}, "mean_difference": -0.0833, "mean_absolute_difference_as_percent_of_the_mean_size": 4.8, "mean_absolute_difference_in_changes_between_members_as_percent_of_their_mean_size": 5.0}}}, {"quantity": "the reverse barrier, in eV", "methods_and_checks": [{"for": ["H that leaves", "a proton that strips its H"], "about": "Plane-wave PAW DFT, with waves that fade out about a cutoff of 510 eV and end at 561, the one k-point (¼, ¼, ¼) and 0.01 eV of Gaussian smearing. A learned potential proposed each route, and r²SCAN and HSE06 each relaxed its ends and its elastic band, unless a member's note says otherwise. The other hybrids are single points on HSE06's path, and the other functionals on r²SCAN's. Each member has its own lowest route, so the partner atoms can differ, as well as what the series changes. A route has a start and an end. Each is this route's own local minimum, with the reactants or the products side by side, and their lowest form can lie well under it. Against 10 measured activation energies of H₂'s reaction with dangling bonds and of the H's loss, with zero-point terms, HSE06 was 0.35 eV off on average (16% of their size). That missed our marks, but beat predicting no change between like cases. The others' mean misses were: HISS 0.36 eV (17%), r²SCAN 0.39 eV (18%). At the Si and Ge of a channel, its barriers counted from H₂ in the gas were on average 0.33 eV too low (21%), and its energies to free an H atom 0.48 eV too high (18%). Some of the measured barriers count from H₂ dissolved in the oxide, which could move that first error by 0.1 eV (6%) either way. Those are all in Si, SiGe, SiC or SiO₂, and no other material's, passivant's or step's energy was checked."}, {"for": ["H₂"], "about": "Plane-wave PAW DFT, with waves that fade out about a cutoff of 510 eV and end at 561, the one k-point (¼, ¼, ¼) and 0.01 eV of Gaussian smearing. A learned potential proposed each route, and r²SCAN and HSE06 each relaxed its ends and its elastic band, unless a member's note says otherwise. The other hybrids are single points on HSE06's path, and the other functionals on r²SCAN's. Each member has its own lowest route, so the partner atoms can differ, as well as what the series changes. A route has a start and an end. Each is this route's own local minimum, with the reactants or the products side by side, and their lowest form can lie well under it. A site alone was relaxed once from the clean stack's structure, with no search for lower forms. Against 10 measured activation energies of H₂'s reaction with dangling bonds and of the H's loss, with zero-point terms, HSE06 was 0.35 eV off on average (16% of their size). That missed our marks, but beat predicting no change between like cases. The others' mean misses were: HISS 0.36 eV (17%), r²SCAN 0.39 eV (18%). At the Si and Ge of a channel, its barriers counted from H₂ in the gas were on average 0.33 eV too low (21%), and its energies to free an H atom 0.48 eV too high (18%). Some of the measured barriers count from H₂ dissolved in the oxide, which could move that first error by 0.1 eV (6%) either way. Those are all in Si, SiGe, SiC or SiO₂, and no other material's, passivant's or step's energy was checked."}], "members": [{"member": "H that leaves", "note": "The step is H in the O vacancy → the vacancy + H on a nearby anion, in a cell of charge +1. In HSE06 an atom over 5 Å away moves by over 0.4 Å between the ends, so the energies may include a change in the stack itself. The two paths differ in whether La8–O195 and La16–O87 change, so some of the functionals' spread may come from that.", "HSE06": 0.89, "HISS": 0.99, "r²SCAN": 0.66}, {"member": "H₂", "note": "The step is the O vacancy + H₂ → 2 H on its cations. The two paths differ in whether La24–O62, La8–O195, La16–O87, La1–H197 and La8–O81 change, so some of the functionals' spread may come from that.", "HSE06": 1.03, "HISS": 1.25, "r²SCAN": 1.04, "r²SCAN+rVV10": 1.04, "RPBE": 0.88}, {"member": "a proton that strips its H", "note": "The step is H in the O vacancy + H on a nearby anion → the vacancy + H₂, in a cell of charge +2. In HSE06 and r²SCAN the end lies under 0.03 eV below the top, and so is hardly a minimum. In HSE06 the path from the end has to climb at least 2.32 eV out of a well past the top, which is more than its barrier. So no rate is given that way. In HSE06 the path passes a well of at least 2.32 eV, so it is more than one step, and only one of its tops was climbed. In r²SCAN the path from the end has to climb at least 1.33 eV out of a well past the top, which is more than its barrier. So no rate is given that way. In r²SCAN the path passes a well of at least 1.33 eV, so it is more than one step, and only one of its tops was climbed. The two paths differ in whether La1–H196, La31–O89 and La8–O81 change, so some of the functionals' spread may come from that.", "HSE06": 0.01, "HISS": 0.01, "r²SCAN": 0.02}], "agreement": {"margin": 0.05, "all methods": {"on_each_member's_sign": {"agree": 2, "disagree": 0, "too_close_to_tell": 1}, "on_each_pair's_order": {"agree": 3, "disagree": 0}}, "HISS against HSE06": {"on_each_member's_sign": {"agree": 2, "disagree": 0, "too_close_to_tell": 1}, "on_each_pair's_order": {"agree": 3, "disagree": 0}, "mean_difference": 0.107, "mean_absolute_difference_as_percent_of_the_mean_size": 16.6, "mean_absolute_difference_in_changes_between_members_as_percent_of_their_mean_size": 21.6}, "r²SCAN against HSE06": {"on_each_member's_sign": {"agree": 2, "disagree": 0, "too_close_to_tell": 1}, "on_each_pair's_order": {"agree": 3, "disagree": 0}, "mean_difference": -0.07, "mean_absolute_difference_as_percent_of_the_mean_size": 13.0, "mean_absolute_difference_in_changes_between_members_as_percent_of_their_mean_size": 23.5}}}, {"quantity": "the reaction energy, in eV", "methods_and_checks": [{"for": ["H that leaves", "a proton that strips its H"], "about": "Plane-wave PAW DFT, with waves that fade out about a cutoff of 510 eV and end at 561, the one k-point (¼, ¼, ¼) and 0.01 eV of Gaussian smearing. A learned potential proposed each route, and r²SCAN and HSE06 each relaxed its ends and its elastic band, unless a member's note says otherwise. The other hybrids are single points on HSE06's path, and the other functionals on r²SCAN's. Each member has its own lowest route, so the partner atoms can differ, as well as what the series changes. A route has a start and an end. Each is this route's own local minimum, with the reactants or the products side by side, and their lowest form can lie well under it. Against 10 measured activation energies of H₂'s reaction with dangling bonds and of the H's loss, with zero-point terms, HSE06 was 0.35 eV off on average (16% of their size). That missed our marks, but beat predicting no change between like cases. The others' mean misses were: HISS 0.36 eV (17%), r²SCAN 0.39 eV (18%). At the Si and Ge of a channel, its barriers counted from H₂ in the gas were on average 0.33 eV too low (21%), and its energies to free an H atom 0.48 eV too high (18%). Some of the measured barriers count from H₂ dissolved in the oxide, which could move that first error by 0.1 eV (6%) either way. Those are all in Si, SiGe, SiC or SiO₂, and no other material's, passivant's or step's energy was checked."}, {"for": ["H₂"], "about": "Plane-wave PAW DFT, with waves that fade out about a cutoff of 510 eV and end at 561, the one k-point (¼, ¼, ¼) and 0.01 eV of Gaussian smearing. A learned potential proposed each route, and r²SCAN and HSE06 each relaxed its ends and its elastic band, unless a member's note says otherwise. The other hybrids are single points on HSE06's path, and the other functionals on r²SCAN's. Each member has its own lowest route, so the partner atoms can differ, as well as what the series changes. A route has a start and an end. Each is this route's own local minimum, with the reactants or the products side by side, and their lowest form can lie well under it. A site alone was relaxed once from the clean stack's structure, with no search for lower forms. Against 10 measured activation energies of H₂'s reaction with dangling bonds and of the H's loss, with zero-point terms, HSE06 was 0.35 eV off on average (16% of their size). That missed our marks, but beat predicting no change between like cases. The others' mean misses were: HISS 0.36 eV (17%), r²SCAN 0.39 eV (18%). At the Si and Ge of a channel, its barriers counted from H₂ in the gas were on average 0.33 eV too low (21%), and its energies to free an H atom 0.48 eV too high (18%). Some of the measured barriers count from H₂ dissolved in the oxide, which could move that first error by 0.1 eV (6%) either way. Those are all in Si, SiGe, SiC or SiO₂, and no other material's, passivant's or step's energy was checked."}], "members": [{"member": "H that leaves", "note": "The step is H in the O vacancy → the vacancy + H on a nearby anion, in a cell of charge +1. In HSE06 an atom over 5 Å away moves by over 0.4 Å between the ends, so the energies may include a change in the stack itself. The two paths differ in whether La8–O195 and La16–O87 change, so some of the functionals' spread may come from that.", "HSE06": 0.37, "HISS": 0.44, "r²SCAN": 0.59}, {"member": "H₂", "note": "The step is the O vacancy + H₂ → 2 H on its cations. The two paths differ in whether La24–O62, La8–O195, La16–O87, La1–H197 and La8–O81 change, so some of the functionals' spread may come from that.", "HSE06": -0.84, "HISS": -0.99, "r²SCAN": -0.92, "r²SCAN+rVV10": -0.91, "RPBE": -0.75}, {"member": "a proton that strips its H", "note": "The step is H in the O vacancy + H on a nearby anion → the vacancy + H₂, in a cell of charge +2. In HSE06 and r²SCAN the end lies under 0.03 eV below the top, and so is hardly a minimum. In HSE06 the path from the end has to climb at least 2.32 eV out of a well past the top, which is more than its barrier. So no rate is given that way. In HSE06 the path passes a well of at least 2.32 eV, so it is more than one step, and only one of its tops was climbed. In r²SCAN the path from the end has to climb at least 1.33 eV out of a well past the top, which is more than its barrier. So no rate is given that way. In r²SCAN the path passes a well of at least 1.33 eV, so it is more than one step, and only one of its tops was climbed. The two paths differ in whether La1–H196, La31–O89 and La8–O81 change, so some of the functionals' spread may come from that.", "HSE06": 3.77, "HISS": 3.92, "r²SCAN": 3.57}], "agreement": {"margin": 0.05, "all methods": {"on_each_member's_sign": {"agree": 3, "disagree": 0}, "on_each_pair's_order": {"agree": 3, "disagree": 0}}, "HISS against HSE06": {"on_each_member's_sign": {"agree": 3, "disagree": 0}, "on_each_pair's_order": {"agree": 3, "disagree": 0}, "mean_difference": 0.0233, "mean_absolute_difference_as_percent_of_the_mean_size": 7.4, "mean_absolute_difference_in_changes_between_members_as_percent_of_their_mean_size": 6.5}, "r²SCAN against HSE06": {"on_each_member's_sign": {"agree": 3, "disagree": 0}, "on_each_pair's_order": {"agree": 3, "disagree": 0}, "mean_difference": -0.02, "mean_absolute_difference_as_percent_of_the_mean_size": 10.0, "mean_absolute_difference_in_changes_between_members_as_percent_of_their_mean_size": 9.1}}}]}